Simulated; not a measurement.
{"formula": "BaB2O4", "space_group": "R3c", "property": "surface energy and band edges", "of": {"face": "(1 0 -1 4)", "terminations": ["half a plane of Ba, with O at 0.96 Å beneath it as cut", "half a plane of Ba, with O at 0.57 Å beneath it as cut"]}, "method": {"name": "r²SCAN on a slab", "program": "dft"}, "notes": ["The cut leaves half of one plane on each side, and a face that ends in a whole plane can have very different values.", "The cut breaks 10.5 Ba–O (2.63 to 3.05 Å) bonds per nm², for the two new faces together.", "The slab's two sides differ, so its energy and stress are their means, and any pair of numbers is in the order of the terminations.", "The slab is bare and stoichiometric. A learned potential (PET-OMat) chose its cut.", "The remaining notes are on the crystal's structure and ground state.", "A real form can lie above another if it is made at high pressure or temperature. DFT can also misrank two forms, as r²SCAN puts rutile above anatase, and hcp Co above bcc.", "The gap in r²SCAN is typically 20 to 30% too narrow, by our tests."], "caution": "Some of these results are doubtful; see the notes after them.", "structure": {"cell": {"a": 12.57, "c": 12.701}, "sites": [["Ba", "18b", 0.0032, 0.3601, 0], ["B", "18b", 0.1232, 0.0221, 0.1382], ["B", "18b", 0.1296, 0.0426, 0.8761], ["O", "18b", 0.0218, 0.1186, 0.6357], ["O", "18b", 0.0413, 0.1241, 0.3782], ["O", "18b", 0.1417, 0.4288, 0.8116], ["O", "18b", 0.1696, 0.4177, 0.5374]], "relaxed_in": "r²SCAN", "starting_structure": "a measured one from the Crystallography Open Database", "slab": {"atoms": 252, "thickness_A": 18.3, "surface_cell": {"a": 12.57, "b": 15.12, "gamma": 90.0}}}, "values": {"mean_surface_energy_J_per_m2": null, "ionisation_energy_eV": null, "electron_affinity_eV": null}, "ground_state": {"method": "r²SCAN", "program": "dft", "energy_above_hull_meV_per_atom": 8, "magnetic_order": "none"}, "notes_on_the_results": {"notes": ["As cut, the slab has an electric field inside, from a polar cut or from charge that passes between its sides, and it wasn't relaxed. Another termination of this face needn't have one. Such a field tilts a slab's levels, and makes its energy depend on its thickness. So its figures are unreliable, and none is given as a value.", "The remaining notes are on the crystal's structure and ground state.", "The crystal lies 8 meV per atom above another structure of this formula, one from our own calculations in space group P2_1/c."], "on_the_method": {"known_error": "None applies, since it gives no value."}}, "run_times": {"this_property": ["The learned potential PET-OMat, first guess at the structure, which DFT may not use (42 atoms): 14 s on 4 vCPUs (AMD EPYC).", "The learned potential PET-OMat, screening and relaxations of candidate slabs, 7 runs: from 16 s (at most 128 atoms) to 14 min (at most 200 atoms, 4 faces) on 16 vCPUs, summing to 50 min.", "r²SCAN single point, 14 runs: from 20 s (84 atoms, 4 k-points, cell with vacuum) to 13 min (252 atoms, 20 k-points, cell with vacuum) on 16 vCPUs (AMD EPYC), summing to 50 min.", "r²SCAN single point (42 atoms, 42 k-points): 85 s on 4 vCPUs (AMD EPYC).", "r²SCAN single point, 4 runs (42 atoms): from 26 s (24 k-points) to 46 s (32 k-points) on 4 vCPUs, summing to 2.5 min.", "r²SCAN relaxation in a fixed cell, 3 runs (4 k-points, cell with vacuum): from 48 s (84 atoms, 8 steps) to 77 s (126 atoms, 7 steps) on 16 vCPUs (AMD EPYC), summing to 3.4 min.", "r²SCAN single point with band energies (126 atoms, 6 k-points, bands at 17 k-points, cell with vacuum): 2.7 min on 16 vCPUs (AMD EPYC).", "r²SCAN single point with band energies (42 atoms, 3×3×3 k-mesh, bands at 1 k-point): 27 s on 4 vCPUs (AMD EPYC).", "HSE06 single point with band energies (42 atoms, 3×3×3 k-mesh, bands at 1 k-point): 74 s on 16 vCPUs (AMD EPYC).", "HSE06 single point (84 atoms, 4 k-points, cell with vacuum): 2.4 min on 16 vCPUs (AMD EPYC).", "Together these used 30 vCPU-hours.", "These runs were for 8 cuts of its faces together."]}}